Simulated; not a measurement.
{"title": "The residual resistivity of amorphous Ru24W36N40", "composition, at.%": {"Ru": 24.3, "W": 35.7, "N": 40.0}, "series": ["The residual resistivity of amorphous Ru–W–N with Ru:W about 2:3", "The residual resistivity of amorphous Ru–W–N with about 40 at.% N"], "method": "The Kubo–Greenwood formula, summed by our own script on the levels and velocities of plane-wave PAW DFT in VASP 6.6.1, in r²SCAN, PBEsol and LDA, all on structures that PBEsol relaxed at 520 eV on 2×2×2 k-points. Each method has one self-consistent run on each cell, on 8 other inequivalent k-points, at 400 eV, with a Gaussian smearing of 0.1 eV and the PBE PAW datasets N, Ru and W. The runs have no spin, and no moments were tried. A periodic cell conducts perfectly by itself, so each one's conductivity, as a mean over directions, was summed with an added scattering rate η of 0.1 to 0.5 eV (a Lorentzian's half width), and fitted to 1/(ρ + aη) + cη. The result is the cells' mean ρ, and the extrapolation is our own. The atoms are at rest, so it leaves out phonons, as well as grain boundaries, surfaces, spin–orbit coupling and localisation beyond the cell.", "structures found by": "Three glasses of 140 atoms in a cube were quenched on the learned potential PET-MAD-XS, which has no spin, with every mass set to 40 u. Each random packing was held at 4200 K for 4 ps, cooled to 1260 K at a fixed volume, in 20 ps, and then further at zero pressure. The learned potential PET-MAD relaxed its atoms, and PBEsol then relaxed those and its volume. That is a far faster quench than any real one, and a deposited film may be less dense, differently ordered, partly crystalline or of several phases.", "our tests": "We haven't tested the size of the glass's cell, or the speed of its quench.", "lab check": "This method missed its lab check on glasses. r²SCAN (or PBEsol, for one with moments) was off by a factor of 1.5 on average, where our limit for passing is 1.35, against the measured resistivities of 14 amorphous alloys of transition metals with Si, Al or N. It was too low for 12 of them, and sevenfold too low for the richest in Si. It also put two of Ti with Si in the wrong order, among three pairs that differ only in composition. All were of two elements, only one had N, and none had Cu, Ru, Rh, Ir, B, C, O or two transition metals.", "results": {"r²SCAN": {"the residual resistivity, in µΩ·cm": 238, "the same from each cell alone, µΩ·cm": [241, 227, 245], "the same from η of 0.2 to 0.6 eV, µΩ·cm": 234, "states at the Fermi level, per eV and atom": 0.45}, "PBEsol": {"the residual resistivity, in µΩ·cm": 225, "the same from each cell alone, µΩ·cm": [226, 217, 232], "the same from η of 0.2 to 0.6 eV, µΩ·cm": 222, "states at the Fermi level, per eV and atom": 0.48}, "LDA": {"the residual resistivity, in µΩ·cm": 223, "the same from each cell alone, µΩ·cm": [224, 216, 230], "the same from η of 0.2 to 0.6 eV, µΩ·cm": 220, "states at the Fermi level, per eV and atom": 0.48}}, "the methods' range, as % of their mean": 7, "each element's rough share of the states at the Fermi level within the atoms' spheres, in r²SCAN, %": {"Ru": 46, "W": 46, "N": 8}, "the relaxed cells, in PBEsol": {"density, g/cm³": 13.0, "shortest and typical distance from an atom of the first element to the nearest of the second, Å": {"Ru–Ru": [2.52, 2.66], "Ru–W": [2.38, 2.58], "Ru–N": [1.91, 2.02], "W–W": [2.61, 2.81], "W–N": [1.84, 1.99], "N–N": [2.31, 2.64]}}, "the first cell": {"vectors, Å": [[11.961, 0.0, 0.0], [0.0, 11.961, 0.0], [0.0, 0.0, 11.961]], "atoms, Å": [["N", 2.87, 0.14, 6.82], ["N", 10.76, 2.03, 5.73], ["N", 10.55, 5.89, 0.68], ["N", 1.86, 11.61, 10.57], ["N", 9.22, 4.24, 3.74], ["N", 11.56, 5.22, 3.22], ["N", 2.27, 7.34, 4.62], ["N", 7.37, 7.54, 11.37], ["N", 6.87, 9.19, 4.93], ["N", 11.38, 7.28, 4.24], ["N", 10.83, 8.7, 7.83], ["N", 4.49, 11.75, 9.89], ["N", 5.98, 4.73, 7.69], ["N", 10.93, 7.84, 10.81], ["N", 8.25, 11.24, 2.33], ["N", 6.46, 3.77, 3.05], ["N", 6.26, 0.76, 3.6], ["N", 8.4, 7.56, 3.29], ["N", 0.12, 2.99, 10.89], ["N", 1.53, 2.25, 4.51], ["N", 10.5, 11.48, 10.17], ["N", 3.82, 1.71, 2.49], ["N", 5.63, 8.46, 1.19], ["N", 11.89, 11.63, 6.73], ["N", 7.26, 7.47, 7.76], ["N", 4.68, 8.39, 7.05], ["N", 4.37, 3.47, 5.22], ["N", 2.47, 1.81, 0.16], ["N", 3.27, 4.36, 9.76], ["N", 5.62, 2.11, 8.56], ["N", 3.7, 8.75, 2.87], ["N", 4.61, 4.76, 11.85], ["N", 8.75, 11.27, 5.55], ["N", 2.82, 6.23, 7.29], ["N", 5.84, 6.42, 5.7], ["N", 11.62, 3.47, 1.41], ["N", 7.15, 3.68, 9.89], ["N", 0.34, 7.76, 1.57], ["N", 0.76, 6.12, 9.28], ["N", 1.85, 4.58, 0.45], ["N", 8.59, 6.9, 5.69], ["N", 3.2, 1.97, 9.56], ["N", 7.69, 5.54, 1.25], ["N", 1.67, 9.5, 8.88], ["N", 11.4, 4.78, 5.9], ["N", 7.47, 2.03, 6.37], ["N", 7.21, 0.33, 8.92], ["N", 8.17, 0.77, 11.44], ["N", 1.78, 7.02, 11.42], ["N", 5.38, 1.79, 11.42], ["N", 9.07, 3.25, 0.78], ["N", 10.99, 0.52, 0.59], ["N", 9.96, 1.96, 8.82], ["N", 9.62, 1.3, 3.29], ["N", 8.97, 6.62, 9.44], ["N", 10.69, 9.65, 4.87], ["Ru", 4.1, 10.33, 7.05], ["Ru", 5.74, 6.2, 10.99], ["Ru", 0.04, 11.46, 2.08], ["Ru", 9.07, 9.33, 2.33], ["Ru", 5.46, 7.83, 8.85], ["Ru", 11.66, 3.14, 8.76], ["Ru", 7.81, 5.64, 3.28], ["Ru", 9.89, 4.67, 7.22], ["Ru", 8.48, 9.43, 11.8], ["Ru", 4.85, 7.03, 2.66], ["Ru", 0.36, 11.02, 4.79], ["Ru", 10.78, 5.65, 9.4], ["Ru", 10.95, 9.04, 0.58], ["Ru", 7.85, 4.44, 11.61], ["Ru", 2.13, 10.17, 2.87], ["Ru", 7.7, 3.47, 4.89], ["Ru", 1.24, 0.99, 7.6], ["Ru", 10.55, 9.51, 9.73], ["Ru", 6.57, 10.14, 1.69], ["Ru", 2.92, 3.29, 1.64], ["Ru", 5.05, 11.46, 11.75], ["Ru", 2.98, 4.72, 6.01], ["Ru", 9.13, 3.54, 9.54], ["Ru", 5.95, 10.66, 9.05], ["Ru", 11.58, 7.89, 6.07], ["Ru", 1.63, 8.88, 0.3], ["Ru", 2.39, 3.27, 8.21], ["Ru", 5.38, 0.39, 5.42], ["Ru", 2.08, 9.05, 5.57], ["Ru", 3.52, 7.72, 10.59], ["Ru", 3.07, 5.15, 3.33], ["Ru", 2.45, 11.65, 0.64], ["Ru", 9.22, 10.09, 7.48], ["Ru", 0.66, 3.54, 3.18], ["W", 3.14, 1.95, 5.79], ["W", 1.33, 4.58, 10.43], ["W", 5.65, 2.83, 6.79], ["W", 8.83, 8.72, 4.9], ["W", 4.06, 7.12, 5.55], ["W", 7.37, 5.44, 6.31], ["W", 10.87, 0.31, 8.39], ["W", 9.93, 2.99, 2.48], ["W", 0.38, 5.64, 1.45], ["W", 5.41, 5.02, 4.35], ["W", 6.59, 9.25, 6.92], ["W", 2.88, 8.12, 7.96], ["W", 3.12, 6.09, 0.64], ["W", 4.91, 9.51, 4.25], ["W", 3.9, 2.93, 11.23], ["W", 0.42, 9.89, 7.44], ["W", 7.22, 5.52, 9.13], ["W", 9.38, 7.29, 7.53], ["W", 0.77, 5.46, 7.39], ["W", 4.27, 5.47, 8.55], ["W", 7.93, 8.63, 9.38], ["W", 7.3, 7.48, 1.53], ["W", 2.07, 0.88, 3.1], ["W", 5.74, 4.9, 1.5], ["W", 9.8, 11.37, 3.82], ["W", 10.06, 5.82, 4.74], ["W", 3.09, 11.29, 4.95], ["W", 6.9, 1.79, 10.25], ["W", 5.19, 2.38, 3.67], ["W", 9.32, 6.85, 11.46], ["W", 4.14, 0.84, 8.23], ["W", 11.68, 9.03, 3.23], ["W", 4.66, 11.79, 2.6], ["W", 11.53, 1.42, 4.06], ["W", 5.83, 8.95, 11.11], ["W", 3.91, 9.47, 1.0], ["W", 0.1, 11.16, 11.41], ["W", 8.52, 11.24, 9.96], ["W", 7.19, 11.01, 4.07], ["W", 2.06, 7.49, 2.65], ["W", 1.37, 1.59, 10.13], ["W", 9.32, 2.28, 6.92], ["W", 0.82, 8.0, 9.98], ["W", 9.21, 11.66, 0.68], ["W", 10.49, 4.14, 11.74], ["W", 0.58, 1.76, 0.87], ["W", 7.47, 11.92, 6.99], ["W", 0.57, 3.1, 6.1], ["W", 3.23, 10.25, 9.97], ["W", 0.89, 5.85, 4.63]]}, "run_times": ["melting and quenching, on the learned potential PET-MAD-XS, 3 runs (140 atoms): 1,464 to 1,745 s each on 4 vCPUs (AMD EPYC).", "relaxations with the learned potential PET-MAD, and not DFT, 3 runs (140 atoms): 31 to 39 s each on 4 vCPUs (AMD EPYC).", "PBEsol relaxation, in VASP, 9 runs (140 atoms): 1,366 to 3,395 s each on 32 vCPUs (AMD EPYC, Intel Xeon).", "r²SCAN single point with optical matrix elements, in VASP, 3 runs (140 atoms): 796 to 1,499 s each on 32 vCPUs (AMD EPYC).", "PBEsol single point with optical matrix elements, in VASP, 3 runs (140 atoms): 634 to 780 s each on 32 vCPUs (AMD EPYC, Intel Xeon).", "LDA single point with optical matrix elements, in VASP, 3 runs (140 atoms): 885 to 1,115 s each on 32 vCPUs (AMD EPYC)."]}